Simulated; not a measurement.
{"formula": "Ba3YPtRuO9", "space_group": "C2/m", "property": "relaxed structure and formation energy", "method": {"name": "r²SCAN", "program": "dft", "known_error": "On oxides and halides in our tests, it missed measured formation enthalpies by 0.07 eV per atom and volumes by 1% on average. Its competing phases and elements may have used one too. Put on one zero, their energies agreed within 0.13 meV per atom in nine of ten, but about one magnetic run in fifty ended in another state."}, "notes": ["A learned potential took the relaxation's first steps, and DFT finished it. No distortion of lower symmetry was looked for, except any that an order of spins or orbitals brings, so the crystal may be unstable against one.", "The values with spin–orbit coupling rest on a further run, with no atom moved and the spins started along c. All the others leave it out.", "The hull is built from a list of measured and predicted phases of these elements, in the same method. Most of those were relaxed by a learned potential and then loosely by DFT, which in a few left the potential's cell as it was.", "In our tests the cohesive energies of 22 transition metals missed by 0.4 eV per atom on average, and a compound carries its elements' errors in proportion.", "A label such as Ba1 counts that element's sites, in the structure's order.", "Its gap is called direct or indirect in the zone of the magnetic cell, which is twice as large as the crystal's primitive cell and folds its bands.", "With spin–orbit coupling a gap in r²SCAN is usually too narrow, so it needn't be nearer the real one than the gap without.", "The magnetic orders were compared without spin–orbit coupling, which is strong on Ru, and can change which is lowest.", "r²SCAN can choose the wrong magnetic order, or give one to a crystal that really has none."], "caution": "Some of these results are doubtful; see the notes after them.", "structure": {"cell": {"a": 10.204, "b": 5.895, "c": 14.769, "beta": 91.3}, "sites": [["Ba", "4i", 0.0027, 0, 0.242], ["Ba", "4i", 0.3303, 0, 0.3988], ["Ba", "4i", 0.3365, 0, 0.0847], ["Y", "2a", 0, 0, 0], ["Y", "2c", 0, 0, 0.5], ["Pt", "4i", 0.3282, 0, 0.8365], ["Ru", "4i", 0.3394, 0, 0.656], ["O", "4i", 0.1658, 0, 0.9079], ["O", "4i", 0.1904, 0, 0.5752], ["O", "4i", 0.4841, 0, 0.7517], ["O", "8j", 0.075, 0.2634, 0.4088], ["O", "8j", 0.096, 0.2622, 0.0834], ["O", "8j", 0.2424, 0.2746, 0.2592]], "relaxed_in": "r²SCAN", "before_relaxation": {"source": "a calculated one from the Materials Project", "space_group": "P-3m1", "cell": {"a": 5.962, "c": 14.975}, "sites": [["Ba", "2c", 0, 0, 0.2434], ["Ba", "2d", "1/3", "2/3", 0.0896], ["Ba", "2d", "1/3", "2/3", 0.4006], ["Y", "1a", 0, 0, 0], ["Y", "1b", 0, 0, 0.5], ["Pt", "2d", "1/3", "2/3", 0.8371], ["Ru", "2d", "1/3", "2/3", 0.6574], ["O", "6i", 0.1735, 0.8265, 0.913], ["O", "6i", 0.1751, 0.8249, 0.5867], ["O", "6i", 0.4849, 0.5151, 0.7458]]}}, "values": {"formation_energy_eV_per_atom": -2.406, "energy_above_hull_meV_per_atom": 8, "cohesive_energy_eV_per_atom": 5.59, "band_gap_eV": 0.7, "gap_is_direct": false, "least_direct_gap_eV": 0.72, "density_g_per_cm3": 7.04, "volume_Å3_per_atom": 14.8, "magnetic_order": "antiferromagnetic", "kind_of_order_is_decided_in_this_method": true, "net_moment_μB_per_formula_unit": 0.0, "formation_energy_with_spin_orbit_eV_per_atom": -2.412, "band_gap_with_spin_orbit_eV": 0.56, "dimensions_of_bonding": 3, "is_polar": false, "nearest_neighbours_Å": {"Ru–O": 1.91, "Pt–O": 1.98, "Y–O": 2.19, "Ba–O": 2.76}, "neighbours": {"Ba1": "12 O (11 at 2.77 to 2.99 and 1 at 3.38 Å) [BaO₁₂ anticuboctahedron]", "Ba2": "12 O at 2.76 to 3.29 Å [BaO₁₂ cuboctahedron]", "Ba3": "12 O at 2.90 to 3.21 Å [BaO₁₂ cuboctahedron]", "Y1 and Y2": "6 O at 2.19 to 2.22 Å [YO₆ octahedron]", "Pt": "6 O (3 at 1.98, 1 at 2.05 and 2 at 2.06 Å) [PtO₆ octahedron, angles 80 to 95°]", "Ru": "6 O (3 at 1.91 and 3 at 2.02 Å) [RuO₆ octahedron, angles 82 to 94°]", "O1 and O5": "1 Pt at 1.98 Å, 1 Y at 2.19 to 2.20 Å and 4 Ba at 2.77 to 3.11 Å", "O2": "1 Ru at 1.91 Å, 1 Y at 2.22 Å and 4 Ba (2 at 2.98, 1 at 3.00 and 1 at 3.38 Å)", "O3 and O6": "1 Ru at 2.02 Å, 1 Pt at 2.05 to 2.06 Å (Ru–O–Pt 82°) and 4 Ba at 2.76 to 3.21 Å", "O4": "1 Ru at 1.91 Å, 1 Y at 2.20 Å and 4 Ba at 2.86 to 3.29 Å"}, "shortest_distances_of_other_pairs_Å": {"Pt–Ru": 2.67, "Ba–Ru": 3.48, "Ba–Pt": 3.55, "Ba–Y": 3.57}, "lowest_mixture_of_other_formulas": [{"formula": "Ba2YRuO6", "space_group": "Fm-3m", "share_of_atoms": 0.667, "formation_energy_eV_per_atom": -2.753, "structure_is_from": "the Materials Project"}, {"formula": "BaPtO3", "space_group": "P6_3cm", "share_of_atoms": 0.333, "formation_energy_eV_per_atom": -1.738, "structure_is_by_analogy": true}], "energy_above_that_mixture_meV_per_atom": 8}, "notes_on_the_results": {"notes": ["The crystal's relaxation began in space group P-3m1 with 30 atoms in the primitive cell, and didn't keep that symmetry.", "Through its 12 O, Ba1 shares faces with 6 Ba, 2 Y, 3 Pt and 3 Ru, and corners with 12 Ba. Through its 12 O, Ba2 shares faces with 7 Ba, 3 Y and 4 Ru, and corners with 9 Ba and 3 Pt. Through its 12 O, Ba3 shares faces with 7 Ba, 3 Y and 4 Pt, and corners with 9 Ba and 3 Ru. Through its 6 O, Y1 shares faces with 8 Ba, and corners with 6 Pt. Through its 6 O, Y2 shares faces with 8 Ba, and corners with 6 Ru. Through its 6 O, Pt shares faces with 7 Ba and 1 Ru, and corners with 3 Ba and 3 Y. Through its 6 O, Ru shares faces with 7 Ba and 1 Pt, and corners with 3 Ba and 3 Y.", "The formation energy is relative to bcc Ba, hcp Y (ferromagnetic in r²SCAN, unlike the real metal; the moments lower that metal by about 40 meV per Y atom), fcc Pt, hcp Ru and O₂ molecules.", "Another structure of this formula, one from the Materials Project in space group P-3m1, is level with the crystal, and has nearly the same volume.", "Its band edges weren't searched for again with spin–orbit coupling, so its gap with that may be too wide.", "Without a U, the gap in r²SCAN of a compound with moments on an open d shell can be several times too narrow."]}, "run_times": {"relaxation_and_ground_state": ["The learned potential PET-MAD, first guess at the structure, which DFT may not use (30 atoms): 13 s on 4 vCPUs (AMD EPYC).", "r²SCAN single point, 9 runs: from 15 s (30 atoms, 50 k-points, light settings) to 89 s (60 atoms, 36 k-points, spin-polarised, light settings) on 4 vCPUs, summing to 8.1 min.", "r²SCAN single point, 9 runs (spin-polarised): from 17 s (30 atoms, 50 k-points, light settings) to 82 s (60 atoms, 36 k-points, light settings) on 16 vCPUs, summing to 7.8 min.", "r²SCAN relaxation, 3 runs (spin-polarised): from 23 s (30 atoms, 50 k-points, 6 steps) to 1.8 min (60 atoms, 24 k-points, 8 steps) on 16 vCPUs, summing to 3.3 min.", "r²SCAN single point with band energies, 4 runs (60 atoms, spin-polarised): from 69 s (18 k-points, bands at 10 k-points) to 3.1 min (48 k-points, bands at 82 k-points) on 16 vCPUs (AMD EPYC), summing to 8.5 min.", "r²SCAN+SOC single point with band energies (60 atoms, 18 k-points, bands at 10 k-points): 22 min on 16 vCPUs (AMD EPYC).", "Together these used 12 vCPU-hours."]}}